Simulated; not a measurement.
{"formula": "La12MgIn3", "space_group": "P4/mmm", "property": "plasma frequency and Fermi velocity", "method": {"name": "r²SCAN", "program": "The DFT code and BoltzTraP2 26.3.1", "known_error": "In our tests on 28 metals, its plasma frequencies missed the measured ones by 13% in the median and were mostly too high, most of all in the magnets Fe and FeSn, at 1.7 and 2.6 times the measured."}, "notes": ["BoltzTraP2 interpolated the bands from 1755 irreducible k-points. The sums over the Fermi surface are at 300 K, without spin–orbit coupling. The plasma frequency is Drude's, unscreened. All electrons are taken to have one mean free path λ, which isn't calculated. Correlations that make electrons heavier are left out.", "These are the figures of the magnetic order that is given, and can change much with that order."], "caution": "The crystal's structure or ground state is in some doubt; see the notes after the results.", "structure": {"cell": {"a": 5.106, "c": 20.274}, "sites": [["La", "1a", 0, 0, 0], ["La", "1b", 0, 0, 0.5], ["La", "2g", 0, 0, 0.2486], ["La", "4i", 0, 0.5, 0.1271], ["La", "4i", 0, 0.5, 0.3755], ["Mg", "1c", 0.5, 0.5, 0], ["In", "1d", 0.5, 0.5, 0.5], ["In", "2h", 0.5, 0.5, 0.2511]], "relaxed_in": "r²SCAN", "starting_structure": "a calculated one from the Alexandria database"}, "values": {"plasma_frequency_eV": 2.91, "rms_fermi_velocity_1e5_m_per_s": 3.08, "resistivity_times_mean_free_path_1e-16_ohm_m2": 20.3, "lowest_plasma_frequency_eV": 2.65, "highest_plasma_frequency_eV": 3.03, "resistivity_times_mean_free_path_along_best_axis_1e-16_ohm_m2": 18.4, "resistivity_times_mean_free_path_along_worst_axis_1e-16_ohm_m2": 25.3, "spin_polarisation_of_current_percent": -2}, "ground_state": {"method": "r²SCAN", "program": "dft", "energy_above_hull_meV_per_atom": 16, "magnetic_order": "ferrimagnetic", "kind_of_order_is_decided_in_this_method": false}, "notes_on_the_results": {"notes": ["The plasma frequency is 3.03 eV in the ab plane and 2.65 along c, with a root mean square of 2.91.", "The resistivity times λ is 18.4 × 10⁻¹⁶ Ω m² in the ab plane and 25.3 along c, with a harmonic mean of 20.3.", "The mean plasma frequency is 2.03 eV for the majority spin and 2.08 eV for the minority spin, which add in squares. In these sums the two spins have 0.61 and 0.52 states per eV and atom, with root-mean-square velocities of 2.93 and 3.25 × 10⁵ m/s. With one relaxation time, the current's spin polarisation is 2%, in favour of the minority spin.", "The remaining notes are on the crystal's structure and ground state.", "The magnetic order is undecided, since the lowest states are too close to rank with confidence. DFT often gives a metal weak moments that the real one lacks, so this one's may not be real."]}, "run_times": {"this_property": ["r²SCAN single point with band energies, 14 runs (16 atoms, 400 k-points, spin-polarised): from 85 s (bands at 30 k-points) to 4.4 min (bands at 56 k-points) on 16 vCPUs, summing to 43 min.", "BoltzTraP2, band interpolation and Boltzmann transport, 6 runs (16 atoms): from 5 s (31 bands, 30 irreducible k-points) to 44 s (31 bands, 1,755 irreducible k-points) on 4 vCPUs (AMD EPYC), summing to 74 s.", "Together these used 12 vCPU-hours."]}}